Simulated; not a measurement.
{"formula": "AlV4S8", "space_group": "F-43m", "property": "relaxed structure and ground state", "method": {"name": "r²SCAN+rVV10", "program": "dft", "in_general": "The crystal is relaxed with density functional theory in a plane-wave PAW code, using r²SCAN+rVV10, with spin. That is r²SCAN, a meta-GGA functional, with the nonlocal rVV10 term for dispersion forces. DFT starts from a learned potential's guess (PET-MAD or PET-OMat) where that lies near the starting structure, and from the starting structure too where the guess goes far. A few collinear magnetic orders are tried wherever a moment survives, and the relaxation keeps the starting symmetry unless such an order lowers it. All this is at 0 K, for perfectly ordered crystals, without zero-point energy, spin–orbit coupling or a Hubbard U.", "caveats": ["The ground state's runs didn't search the filling of the open d or f shell, so a state of lower energy, perhaps with a gap, may have been missed."]}, "caution": "Some of these results are doubtful; see the notes after them.", "values": {"volume_Å3_per_atom": 17.31, "density_g_per_cm3": 3.59, "formation_energy_eV_per_atom": -1.226, "cohesive_energy_eV_per_atom": 4.93, "band_gap_eV": 0.0, "magnetic_order": "ferromagnetic", "net_spin_moment_μB_per_formula_unit": 5.0, "largest_atomic_spin_moment_μB": 1.15}, "structure": {"cell": {"a": 9.656}, "sites": [["Al", "4a", 0, 0, 0], ["V", "16e", 0.394, 0.394, 0.394], ["S", "16e", 0.1348, 0.1348, 0.1348], ["S", "16e", 0.6293, 0.6293, 0.6293]], "relaxed_in": "r²SCAN+rVV10", "starting_structure": "a calculated one from the Materials Project", "before_relaxation": {"space_group": "F-43m", "cell": {"a": 9.713}, "sites": [["Al", "4a", 0, 0, 0], ["V", "16e", 0.3944, 0.3944, 0.3944], ["S", "16e", 0.1354, 0.1354, 0.1354], ["S", "16e", 0.6293, 0.6293, 0.6293]]}}, "notes_on_the_results": {"notes": ["Relaxed AlV₄S₈: space group F-43m, 13 atoms in the primitive cell, 17.31 Å³ per atom, 3.59 g/cm³", "Neighbours: Al has 4 S at 2.25 Å [AlS₄ tetrahedron]. V has 6 S (3 at 2.29 and 3 at 2.53 Å) and 3 V at 2.90 Å [VS₆ octahedron, uneven bonds, angles 77 to 101°]. S1 has 1 Al at 2.25 Å and 3 V at 2.53 Å. S2 has 3 V at 2.29 Å.", "Formation energy: −1.226 eV per atom, from fcc Al (space group Fm-3m), bcc V (space group Im-3m) and orthorhombic S₈ (space group Fddd).", "Magnetism: ferromagnetic, with a net moment of 5.00 μB per formula unit (μ₀M = 0.259 T). The moments within atomic spheres, whose radii are about 0.4 of each atom's shortest bond and so grow with it, are V 1.15, S1 −0.04, S2 −0.09 μB.", "This is the lowest state found from six collinear starts. On the structure relaxed from parallel spins, rougher runs with fewer k-points give the states these energies in meV per V, by the share of V–V pairs that are opposed: parallel, 0; none at 2.90 Å, 2/3 at 3.93 Å and 2/3 at 5.94 Å, +13.9; 2/3 at 2.90 Å, none at 3.93 Å and 2/3 at 5.94 Å, +89; 2/3 at 2.90 Å, 2/3 at 3.93 Å and 1/3 at 5.94 Å, +96. With each relaxed and with the full k-points, the best other state lies 12.7 meV per V higher. The list leaves out further states, from +97 up.", "The V ions lie on a symmetry axis with their d level partly filled, and no run started from a Jahn–Teller distortion that alternates from ion to ion. So r²SCAN+rVV10 could have missed a gap that needs such a distortion, or an order of the orbitals or charges.", "Band gap (r²SCAN+rVV10): none, so it is a metal. The density of states at the Fermi level, averaged over about 0.1 eV, is 0.19 per eV per atom. Its spin polarisation is 100%, in favour of the minority spin. It is a half-metal: the majority spin has a gap of 1.11 eV, with the Fermi level 0.67 eV above the gap's lower edge."]}, "run_times": {"this_calculation": ["r²SCAN+rVV10 single point, 4 runs (13 atoms): from 6 s (5×5×5 k-mesh, light settings) to 18 s (5×5×5 k-mesh, spin-polarised, light settings) on 4 vCPUs, summing to 46 s.", "r²SCAN+rVV10 single point, 5 runs (spin-polarised): from 10 s (26 atoms, 108 k-points, light settings) to 26 s (26 atoms, 216 k-points) on 16 vCPUs, summing to 82 s.", "r²SCAN+rVV10 relaxation, 2 runs (spin-polarised): 11 s (13 atoms, 6×6×6 k-mesh, 5 steps) and 17 s (26 atoms, 36 k-points, 6 steps) on 16 vCPUs (Intel Xeon).", "r²SCAN+rVV10 single point (13 atoms, 5×5×5 k-mesh, spin-polarised, light settings): 19 s on 16 vCPUs (Intel Xeon).", "r²SCAN+rVV10 single point with band energies, 2 runs (13 atoms, 432 k-points, spin-polarised): 9 s (bands at 22 k-points) and 21 s (bands at 45 k-points) on 16 vCPUs (AMD EPYC).", "Together these used 45 vCPU-minutes."]}}